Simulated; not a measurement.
{"material": "amorphous Ta₂O₅", "defect": "C in place of O", "method": "These results are calculated by density functional theory, in the hybrid HSE06 unless a key names another functional. The film is modelled by 6 periodic cells, with no surface, which were chosen from 8 for a low energy and a wide gap. First the learned potential PET-MAD-S 1.6 quenched them from the melt at about 70 K/ps, with springs to keep hot anions from pairing. r²SCAN then aged each by keeping whichever of over 100 local disturbances lowered it, and r²SCAN+rVV10 relaxed it to zero stress. Plain r²SCAN then relaxed its atoms once more. Each site is a random O atom of a cell. The film only relaxes about the defect, and isn't melted or annealed with it, so an impurity that was there during growth may be bonded otherwise. Our plane-wave PAW DFT code relaxed each charge at fixed volume and spin, first in r²SCAN (500 eV) from distorted starts and from the neighbouring charges' structures, and then in HSE06 (450 eV) from the best of those, at Γ. Spin–orbit coupling and zero-point motion are left out. Charged cells have Kumagai and Oba's correction, and vertical levels that of Gake et al., both in our own code, with the film's dielectric constants from perturbation theory in r²SCAN, at Γ in one to three of its cells.", "known_error": "In our tests, mostly on vacancies, H and main-group guests in oxides and nitrides, a site's thermodynamic level in HSE06 moved by 0.05 eV in VASP at the same structures (root mean square), by 0.2 in a cell four times as large, and by 0.2 with 60% more starts, which moved a mean of six sites by 0.1. Most hardly moved, and a few by 1 eV or more. Those starts moved HSE06's vertical levels by 0.4 eV, and formation energies in both HSE06 and r²SCAN by 0.2, apart from two sites in Si₃N₄. Where we compared them, HSE06's gaps of such cells lay from about 1.5 eV under measured ones (SiO₂ and AlN) to about 1 over (Nb₂O₅), so whether a level near an edge is in a real film's gap isn't settled.", "check_against_measurements": "In HSE06, eleven vertical levels in amorphous oxides were 0.9 eV from measured absorption, photoemission and detrapping energies (root mean square), which misses our bar of 0.6, though an absorption also has the attraction that these leave out. The error in a change was 1.2 eV, against 2.1 for predicting none. HSE06's thermodynamic levels in two silicate glasses failed against redox potentials in melts: under 80% of pairs were in order, and changes were worse than predicting none. A melt compensates each charge and these cells don't, and the errors follow the defect's charge, by about 1 eV for each unit.", "definitions": "A level is the Fermi level at which two relaxed charges are equal in energy, whatever barrier lies between them. A vertical level keeps the atoms of its first charge, and has no attraction between electron and hole. Each method's edges are its own highest filled and lowest empty levels of the same cell with nothing added. They can be tail states, and they and the film's own traps can lie on the miscoordinated atoms that a fast quench leaves. U is the level at which a charge gains an electron less that at which it loses one. It is given only at sites where every carrier is on or beside the defect, so its mean needn't be the difference of the mean levels. A carrier counts as spread if under about half of it lies in a sphere of 15 atoms' volume. So small a cell can't hold a shallow, hydrogen-like state. A state with no unpaired electron is spin-restricted. Each method has its own state of each charge, which is the lowest that it found, except that one with a spread carrier has to be 0.7 eV lower to count, and one with a carrier trapped elsewhere 0.5 eV. Charges that weren't tried can be lower, as the film itself can trap further carriers. A bond is any contact within 0.45 Å of the covalent radii's sum that no third atom bridges at over 80°. Formation energies have the Fermi level at the method's own valence edge, and exchange atoms with graphite and O₂ molecules. They leave out what the glass itself gained, where undoing the defect shows a gain. An atom's spin or share is that in its Voronoi cell.", "charges_tried": ["+2", "+1", "0", "−1", "−2"], "site": "2 of 6", "place_angstrom": [7.92, 8.31, 6.05], "bonds_of_the_O_that_was_there_in_r2scan": "Ta at 2.02, Ta at 2.11, Ta at 2.15 Å", "the_host_cells_atoms_by_number_of_bonds_in_r2scan": {"O": {"2": 39, "3": 36}, "Ta": {"5": 3, "6": 19, "7": 7, "8": 1}}, "structure_before_relaxing_made_from_the_r2scan_host": {"lattice_angstrom": [[10.972, 0.326, 0.178], [0.326, 10.692, 0.306], [0.178, 0.302, 11.403]], "positions_angstrom": {"O1": [9.12, 1.11, 5.41], "O2": [6.64, 9.66, 9.04], "O3": [6.94, 6.23, 7.43], "O4": [2.41, 11.3, 6.2], "O5": [-0.69, 6.85, 5.86], "O6": [0.71, 10.57, 8.87], "O7": [4.7, 2.61, 10.35], "O8": [5.0, 7.22, 8.99], "O9": [5.05, 10.96, 4.93], "O10": [4.13, 5.21, 5.41], "O11": [1.78, 2.2, 9.85], "O12": [7.24, 2.14, 0.61], "O13": [6.12, 8.64, 3.87], "O14": [2.3, 6.56, 7.61], "O15": [3.1, 6.68, 10.69], "O16": [1.21, -0.17, 0.06], "O17": [9.2, 5.9, 4.28], "O18": [11.85, 8.94, 10.78], "O19": [10.72, 2.73, 11.84], "O20": [6.11, 3.66, 3.48], "O21": [3.36, 7.73, 4.37], "O22": [10.75, 1.38, 3.61], "O23": [0.74, 7.41, 3.54], "O24": [1.09, 4.45, 0.43], "O25": [10.9, 8.22, 8.24], "O26": [6.83, 5.93, 4.72], "O27": [7.34, 10.65, 6.46], "O28": [9.76, 2.86, 9.66], "O29": [2.49, 4.42, 9.53], "O30": [5.36, 8.13, 11.57], "O31": [5.08, 6.54, 2.51], "O32": [4.83, 9.87, 7.11], "O33": [9.37, 0.71, 1.64], "O34": [8.5, 4.32, 6.14], "O35": [9.06, 9.84, 4.25], "O36": [0.17, 4.16, 8.31], "O37": [1.68, 2.04, 1.8], "O38": [10.62, 2.53, 6.91], "O39": [9.73, 5.13, 11.0], "O40": [7.64, 4.14, 8.94], "O41": [5.32, 7.67, 6.09], "O42": [-1.21, 10.54, 10.7], "O43": [2.3, 7.06, 1.43], "O44": [9.37, 5.84, 7.84], "O45": [1.03, 5.11, 5.94], "O46": [9.27, 8.24, 10.52], "O47": [0.05, 4.51, 2.79], "O48": [8.17, 2.11, 7.61], "O49": [3.13, 0.96, 8.37], "O50": [4.05, 9.06, 2.14], "O51": [7.53, 6.54, 10.31], "O52": [1.52, 9.93, 2.88], "O53": [2.13, 5.14, 3.78], "O54": [3.35, 3.11, 3.4], "O55": [2.87, 3.1, 7.06], "O56": [10.34, 6.9, 1.13], "O57": [4.72, 1.64, 1.7], "O58": [1.23, 2.74, 4.7], "O59": [5.44, 5.37, 10.97], "O60": [3.26, 9.29, 9.56], "O61": [6.61, 10.23, 1.36], "O62": [3.38, 4.55, 1.39], "O63": [5.05, 10.72, 10.9], "O64": [4.38, 2.5, 5.35], "O65": [4.72, 4.62, 8.47], "O66": [7.19, 1.25, 9.94], "O67": [7.52, 7.62, 1.45], "O68": [7.94, 5.13, 1.75], "O69": [11.21, 10.17, 6.13], "O70": [0.66, 6.06, 9.71], "O71": [6.82, 1.14, 3.43], "O72": [8.72, 3.01, 3.49], "O73": [9.09, 10.19, 8.16], "O74": [5.35, 1.66, 7.69], "Ta75": [2.46, 8.34, 2.86], "Ta76": [4.45, 6.31, 12.17], "Ta77": [7.82, 4.61, 3.48], "Ta78": [5.12, 9.08, 9.89], "Ta79": [0.24, 5.82, 4.24], "Ta80": [0.33, 6.09, 7.58], "Ta81": [2.77, 3.79, 5.21], "Ta82": [5.98, 8.61, 1.94], "Ta83": [0.95, 6.64, -0.04], "Ta84": [8.39, 6.34, 6.15], "Ta85": [1.78, 3.88, 2.24], "Ta86": [0.42, 0.71, 1.55], "Ta87": [5.6, 1.16, 0.05], "Ta88": [11.29, 4.23, 10.46], "Ta89": [8.83, 1.56, -0.27], "Ta90": [9.37, 9.85, 6.15], "Ta91": [8.78, 6.74, 11.74], "Ta92": [8.68, 1.03, 3.46], "Ta93": [0.26, 1.14, 5.36], "Ta94": [10.26, 9.46, 9.58], "Ta95": [5.11, 2.06, 3.51], "Ta96": [3.45, 2.87, 8.94], "Ta97": [7.32, 11.47, 8.37], "Ta98": [3.45, 6.04, 8.92], "Ta99": [6.5, 5.53, 9.11], "Ta100": [6.09, 9.38, 5.7], "Ta101": [3.84, 0.93, 6.44], "Ta102": [4.97, 6.63, 4.59], "Ta103": [2.15, 10.82, 9.91], "Ta104": [9.28, 3.69, 7.79], "C105": [7.92, 8.31, 6.05]}}, "gap_in_hse06_ev": 4.84, "gap_in_r2scan_ev": 3.73, "levels": [{"charges": "+2/+1", "above_valence_edge_in_hse06_ev": 3.44, "below_conduction_edge_in_hse06_ev": 1.41, "above_valence_edge_in_r2scan_ev": 2.41}, {"charges": "+1/0", "above_valence_edge_in_hse06_ev": 2.95, "below_conduction_edge_in_hse06_ev": 1.89, "above_valence_edge_in_r2scan_ev": 2.16, "notes_on_hse06": ["Here neither charge is the lowest anywhere in the gap."]}, {"charges": "0/−1", "above_valence_edge_in_hse06_ev": 3.37, "below_conduction_edge_in_hse06_ev": 1.48, "above_valence_edge_in_r2scan_ev": 2.55, "notes_on_hse06": ["Here neither charge is the lowest anywhere in the gap."]}, {"charges": "−1/−2", "above_valence_edge_in_hse06_ev": 2.92, "below_conduction_edge_in_hse06_ev": 1.93, "above_valence_edge_in_r2scan_ev": 2.11}, {"charges": "+2/0", "above_valence_edge_in_hse06_ev": 3.19, "below_conduction_edge_in_hse06_ev": 1.65, "above_valence_edge_in_r2scan_ev": 2.28}, {"charges": "0/−2", "above_valence_edge_in_hse06_ev": 3.14, "below_conduction_edge_in_hse06_ev": 1.7, "above_valence_edge_in_r2scan_ev": 2.33}, {"charges": "+2/−2", "above_valence_edge_in_hse06_ev": 3.17, "below_conduction_edge_in_hse06_ev": 1.68, "above_valence_edge_in_r2scan_ev": 2.31}], "vertical_levels": [{"from_charge": "+1", "to_charge": "+2", "above_valence_edge_in_hse06_ev": 1.54, "below_conduction_edge_in_hse06_ev": 3.3}, {"from_charge": "+1", "to_charge": "0", "above_valence_edge_in_hse06_ev": 3.99, "below_conduction_edge_in_hse06_ev": 0.85}, {"from_charge": "0", "to_charge": "+1", "above_valence_edge_in_hse06_ev": 1.71, "below_conduction_edge_in_hse06_ev": 3.14}, {"from_charge": "−1", "to_charge": "0", "above_valence_edge_in_hse06_ev": 1.28, "below_conduction_edge_in_hse06_ev": 3.56}, {"from_charge": "−1", "to_charge": "−2", "above_valence_edge_in_hse06_ev": 3.92, "below_conduction_edge_in_hse06_ev": 0.92}, {"from_charge": "−2", "to_charge": "−1", "above_valence_edge_in_hse06_ev": 1.93, "below_conduction_edge_in_hse06_ev": 2.91}], "u_by_charge_in_hse06_ev": {"+1": -0.48, "0": 0.42, "−1": -0.45}, "states_in_hse06": [{"charge": "+2", "unpaired_electrons": 0, "carriers": "on or beside the defect", "lowest_of_the_charges_tried_at_fermi_levels": "below 3.17 eV", "formation_energy_in_r2scan_ev": 2.81, "correction_included_in_hse06_ev": 0.15, "bonds_of_the_added_C": "O at 1.37, O at 1.47, Ta at 2.10, Ta at 2.30 Å", "new_bonds_between_anions": ["O5–C105 at 1.47 Å", "O35–C105 at 1.37 Å"], "other_minima": [{"uncorrected_energy_over_this_in_hse06_ev": 0.28, "unpaired_electrons": 0}, {"uncorrected_energy_over_this_in_hse06_ev": 0.83, "unpaired_electrons": 2}], "unpaired_electrons_tried_in_either_method": [0, 2], "starts": {"HSE06": 3, "r²SCAN": 14}, "largest_force_ev_per_angstrom": 0.032, "relaxed_positions_of_atoms_that_moved_over_0.15_angstrom": {"O1": [9.3, 0.83, 5.44], "O2": [6.49, 9.78, 8.95], "O3": [7.06, 6.5, 7.75], "O4": [2.62, 11.72, 6.03], "O5": [-1.94, 7.76, 5.74], "O9": [4.93, 10.97, 4.69], "O10": [4.26, 5.26, 5.33], "O13": [6.07, 8.66, 3.72], "O17": [9.37, 5.8, 4.54], "O20": [6.3, 3.58, 3.52], "O21": [3.48, 7.85, 4.5], "O25": [10.67, 8.28, 8.11], "O26": [6.89, 5.96, 4.53], "O27": [6.71, 11.08, 6.54], "O32": [4.66, 9.74, 6.84], "O34": [8.07, 4.39, 6.15], "O35": [8.95, 9.62, 4.16], "O38": [10.53, 2.76, 6.71], "O41": [5.91, 7.68, 5.95], "O42": [-1.32, 10.48, 10.81], "O44": [9.48, 5.87, 7.42], "O45": [0.75, 5.61, 6.0], "O46": [9.23, 8.11, 10.62], "O49": [3.05, 1.0, 8.2], "O51": [7.51, 6.4, 10.57], "O52": [1.48, 9.83, 2.75], "O54": [3.46, 2.96, 3.41], "O55": [2.91, 3.38, 7.05], "O58": [1.26, 3.01, 4.59], "O64": [4.64, 2.52, 5.4], "O68": [8.18, 5.04, 1.98], "O69": [11.66, 10.38, 6.28], "O71": [6.92, 0.98, 3.51], "O72": [8.84, 2.82, 3.75], "O73": [9.03, 10.27, 8.31], "O74": [5.2, 1.85, 7.91], "Ta77": [8.0, 4.45, 3.7], "Ta79": [0.33, 5.71, 4.16], "Ta80": [0.32, 6.11, 7.8], "Ta81": [3.03, 3.72, 5.19], "Ta83": [0.95, 6.55, 0.1], "Ta84": [7.97, 6.34, 6.15], "Ta85": [1.87, 3.77, 2.33], "Ta90": [9.91, 9.77, 6.71], "Ta91": [8.78, 6.62, 11.95], "Ta92": [8.78, 0.88, 3.55], "Ta93": [0.39, 1.28, 5.29], "Ta94": [10.2, 9.42, 9.84], "Ta95": [5.24, 2.0, 3.5], "Ta97": [7.22, 11.6, 8.34], "Ta99": [6.48, 5.56, 9.29], "Ta100": [6.1, 9.56, 5.47], "Ta101": [4.03, 0.89, 6.42], "C105": [8.37, 9.27, 5.36]}}, {"charge": "+1", "unpaired_electrons": 1, "carriers": "on or beside the defect", "formation_energy_in_r2scan_ev": 5.21, "correction_included_in_hse06_ev": 0.06, "bonds_of_the_added_C": "O at 1.36, Ta at 2.21, Ta at 2.21 Å", "new_bonds_between_anions": ["O35–C105 at 1.36 Å"], "atoms_with_most_spin": [{"atom": "C105", "spin": 0.52}, {"atom": "O35", "spin": 0.14, "from_the_added_atom_angstrom": 1.4, "bonds": "C at 1.36, Ta at 2.09, Ta at 2.44 Å"}, {"atom": "Ta84", "spin": 0.11, "from_the_added_atom_angstrom": 2.2, "bonds": "O at 1.89, O at 1.98, O at 2.08, O at 2.13, O at 2.16, O at 2.19, C at 2.21 Å"}], "unpaired_electrons_tried_in_either_method": [1, 3], "starts": {"HSE06": 1, "r²SCAN": 15}, "largest_force_ev_per_angstrom": 0.022, "relaxed_positions_of_atoms_that_moved_over_0.15_angstrom": {"O1": [9.38, 0.68, 5.54], "O3": [7.07, 6.52, 7.48], "O4": [2.52, 11.47, 6.27], "O5": [-0.6, 7.07, 5.89], "O13": [6.0, 8.63, 3.77], "O17": [9.34, 5.88, 4.38], "O20": [6.25, 3.54, 3.57], "O27": [7.07, 10.76, 6.54], "O33": [9.36, 0.59, 1.9], "O34": [8.38, 4.34, 6.02], "O35": [8.96, 9.32, 4.82], "O40": [7.61, 4.23, 8.78], "O42": [-1.27, 10.51, 10.86], "O44": [9.43, 5.82, 7.64], "O46": [9.22, 8.17, 10.65], "O51": [7.58, 6.41, 10.43], "O68": [8.11, 5.07, 2.04], "O69": [11.71, 10.1, 6.21], "O71": [6.9, 0.93, 3.58], "O72": [8.76, 2.79, 3.76], "O74": [5.33, 1.74, 7.85], "Ta77": [7.92, 4.49, 3.77], "Ta81": [2.93, 3.75, 5.2], "Ta84": [8.37, 6.5, 6.11], "Ta90": [10.07, 9.42, 6.59], "Ta91": [8.76, 6.61, 11.91], "Ta92": [8.75, 0.93, 3.72], "Ta94": [10.2, 9.44, 9.82], "Ta100": [5.99, 9.45, 5.59], "C105": [8.04, 8.6, 5.5]}}, {"charge": "0", "unpaired_electrons": 0, "carriers": "on or beside the defect", "formation_energy_in_r2scan_ev": 7.38, "bonds_of_the_added_C": "O at 1.46, Ta at 2.10, Ta at 2.19, Ta at 2.24 Å", "new_bonds_between_anions": ["O35–C105 at 1.46 Å"], "unpaired_electrons_tried_in_either_method": [0, 2], "starts": {"HSE06": 1, "r²SCAN": 20}, "largest_force_ev_per_angstrom": 0.043, "relaxed_positions_of_atoms_that_moved_over_0.15_angstrom": {"O1": [9.31, 0.74, 5.6], "O3": [7.15, 6.61, 7.5], "O4": [2.59, 11.52, 6.23], "O5": [-0.55, 7.15, 5.84], "O9": [4.92, 10.93, 4.81], "O17": [9.36, 5.88, 4.44], "O18": [11.74, 8.84, 10.83], "O20": [6.28, 3.51, 3.63], "O22": [10.84, 1.28, 3.73], "O25": [10.7, 8.34, 8.22], "O27": [6.74, 11.03, 6.57], "O33": [9.39, 0.54, 1.88], "O34": [8.38, 4.18, 5.92], "O35": [9.05, 9.39, 4.69], "O39": [9.71, 5.02, 11.12], "O40": [7.66, 4.3, 8.74], "O42": [-1.32, 10.54, 10.84], "O44": [9.45, 5.82, 7.44], "O46": [9.18, 8.17, 10.68], "O51": [7.57, 6.38, 10.48], "O55": [2.96, 3.28, 7.08], "O64": [4.54, 2.49, 5.4], "O65": [4.83, 4.73, 8.43], "O68": [8.16, 5.06, 2.1], "O69": [11.67, 10.17, 6.19], "O71": [6.91, 0.88, 3.6], "O72": [8.77, 2.71, 3.68], "O74": [5.24, 1.82, 7.96], "Ta77": [7.98, 4.39, 3.84], "Ta81": [2.93, 3.73, 5.21], "Ta84": [8.33, 6.7, 6.0], "Ta90": [9.98, 9.49, 6.59], "Ta91": [8.76, 6.57, 11.98], "Ta92": [8.77, 0.79, 3.74], "Ta93": [0.44, 1.15, 5.39], "Ta94": [10.13, 9.44, 9.83], "Ta95": [5.2, 1.95, 3.56], "Ta99": [6.56, 5.7, 9.08], "Ta101": [4.04, 0.91, 6.54], "Ta104": [9.22, 3.72, 7.59], "C105": [8.11, 8.75, 5.6]}}, {"charge": "−1", "unpaired_electrons": 1, "carriers": "on or beside the defect", "formation_energy_in_r2scan_ev": 9.92, "correction_included_in_hse06_ev": 0.06, "bonds_of_the_added_C": "Ta at 2.08, Ta at 2.14, Ta at 2.14 Å", "atoms_with_most_spin": [{"atom": "C105", "spin": 0.68}], "unpaired_electrons_tried_in_either_method": [1], "starts": {"HSE06": 1, "r²SCAN": 14}, "largest_force_ev_per_angstrom": 0.013, "relaxed_positions_of_atoms_that_moved_over_0.15_angstrom": {"O1": [9.08, 1.3, 5.33], "O5": [-0.58, 6.67, 5.87], "O27": [7.28, 10.81, 6.51], "O69": [11.14, 10.32, 6.21], "O74": [5.28, 1.76, 7.78], "Ta90": [9.26, 10.08, 6.23]}}, {"charge": "−2", "unpaired_electrons": 0, "lowest_of_the_charges_tried_at_fermi_levels": "above 3.17 eV", "formation_energy_in_r2scan_ev": 12.03, "correction_included_in_hse06_ev": 0.23, "bonds_of_the_added_C": "Ta at 1.98, Ta at 2.04, Ta at 2.05 Å", "unpaired_electrons_tried_in_either_method": [0], "starts": {"HSE06": 1, "r²SCAN": 8}, "largest_force_ev_per_angstrom": 0.037, "relaxed_positions_of_atoms_that_moved_over_0.15_angstrom": {"O1": [9.09, 1.29, 5.34], "O5": [-0.57, 6.7, 5.86], "O27": [7.3, 10.82, 6.49], "O69": [11.11, 10.27, 6.21], "Ta90": [9.21, 9.99, 6.19]}}]}